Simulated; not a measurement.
{"material": "amorphous Ti₀.₈Sc₀.₂O₁.₉ on InAs", "family": "amorphous insulators on silicon, germanium and other cubic channels", "design": {"channel": "InAs", "host": "Ti", "guest": "Sc", "share": 0.2, "nitrogen": 0}, "what": "one cell of amorphous Ti₀.₈Sc₀.₂O₁.₉", "formula": "Sc8Ti32O76", "method": "Quenched from the melt with the learned potential PET-MAD, which also gave the vibrations, and relaxed with its cell in r²SCAN (our DFT code). The gap with vibrations is from one snapshot, so its difference from the gap at rest is noisy. A gap is at Γ. It passes over one filled level for every 20 anions, and up to as many empty ones that are spread over fewer than ten atoms. The number of empty levels that are passed over is 0 in r²SCAN, 0 in HSE06, and in dielectric-dependent PBE0 0 at rest and 2 in the snapshot. So those four gaps may not all end on the same level. With no empty level passed over in each, and the same filled ones, the gaps would be 3.40, 4.59, 5.00 and 4.63 eV. Our DFT code is version 0.2.0, and VASP is version 6.6.1, in our patched build r10. PET-MAD gives forces in two ways, as the gradient of its energy and by a quicker direct prediction, which needn't agree with it. This cell was quenched with the gradient, and the glasses in the method's own check against measurements with the direct forces. The optical permittivity is from r²SCAN in VASP.", "check_against_measurements": {"summary": "This method failed its check, against internal photoemission from one group on 12 channels and photoemission from seven groups on silicon. Between channels, a change in the insulator's conduction edge over the channel's valence edge was 0.68 eV off (root mean square), where 0.5 was allowed and predicting no change gives 0.70. A change of insulator was 0.69 eV off for electrons, against 0.64, and 0.87 for holes, against 0.92. Without silica, both were about twice as far off as predicting no change. Against internal photoemission, the conduction edges of insulators other than silica lay 0.5 eV too low on silicon, on average, and 0.5 eV too high on germanium. Barriers for holes were 0.7 eV too high on average, and Al₂O₃'s and HfO₂'s on silicon 0.9 to 2.3 eV too high. Nine of the alloy channels weren't compared, SiGe among them. The channel's gap, which the barrier for electrons subtracts, is unchecked, as are the density, the permittivity and the bonds.", "properties": {}}, "caveats": ["By our own rule, a cell is partly crystallised if its cations' strongest Bragg peak is over half a perfect crystal's. Glassy ones have 0.15 to 0.4 of it, and some lie between.", "The hybrid's gaps of these glasses can miss those of real films by about 2 eV either way. Silica's is 9.9 eV against a measured 8.9 (Afanas'ev and Stesmans, 2000)."], "quench_ps": 14.1, "partly_crystallised": false, "density_g_cm3": 3.441, "optical_permittivity_zz": 4.683, "gap_ev": {"r2scan": 3.397, "hse06": 4.588, "dielectric_dependent_pbe0": 5.003, "dielectric_dependent_pbe0_with_vibrations": 4.841}, "cations": {"Sc": {"anions_around": 6.5, "median_bond_angstrom": 2.167}, "Ti": {"anions_around": 5.344, "median_bond_angstrom": 1.91}}, "largest_force_left_ev_angstrom": 0.021, "structure_from_learned_potential": {"lattice_angstrom": [[11.477, 0.0, 0.0], [0.0, 11.477, 0.0], [0.0, 0.0, 11.477]], "sites_fractional": [["O", 0.1853, 0.5539, 0.9463], ["O", 0.1928, 0.0507, 0.4787], ["O", 0.7712, 0.5629, 0.2379], ["O", 0.0929, 0.8084, 0.0498], ["Ti", 0.0041, 0.0585, 0.7588], ["O", 0.932, 0.6911, 0.8141], ["O", 0.6089, 0.1201, 0.6613], ["Ti", 0.3625, 0.3132, 0.6754], ["Ti", 0.5674, 0.0367, 0.5114], ["Ti", 0.7402, 0.9322, 0.9718], ["O", 0.2977, 0.8823, 0.6715], ["Sc", 0.0223, 0.7203, 0.6555], ["Ti", 0.3797, 0.1351, 0.879], ["O", 0.6363, 0.5679, 0.8571], ["Ti", 0.2868, 0.5929, 0.8173], ["O", 0.9786, 0.1047, 0.4467], ["Ti", 0.7423, 0.1386, 0.7465], ["Ti", 0.9132, 0.6002, 0.1965], ["Ti", 0.2492, 0.5023, 0.5453], ["Ti", 0.6969, 0.5174, 0.3774], ["O", 0.3237, 0.8314, 0.4168], ["O", 0.8984, 0.0078, 0.2255], ["O", 0.2976, 0.4735, 0.7069], ["O", 0.6044, 0.4646, 0.5224], ["Ti", 0.9786, 0.8948, 0.1399], ["Ti", 0.6135, 0.3295, 0.607], ["O", 0.5283, 0.094, 0.359], ["O", 0.9689, 0.9206, 0.661], ["O", 0.1081, 0.5621, 0.5563], ["O", 0.5536, 0.8716, 0.4944], ["O", 0.1136, 0.8002, 0.5158], ["Sc", 0.8407, 0.2514, 0.4948], ["O", 0.0033, 0.4675, 0.1926], ["O", 0.4093, 0.2733, 0.3088], ["O", 0.6514, 0.2278, 0.4812], ["O", 0.4413, 0.3104, 0.5415], ["Ti", 0.5881, 0.7246, 0.8217], ["Ti", 0.5371, 0.4437, 0.8863], ["O", 0.4522, 0.8062, 0.2435], ["O", 0.9339, 0.7629, 0.2265], ["O", 0.6492, 0.7559, 0.6871], ["O", 0.7387, 0.9777, 0.5114], ["O", 0.4154, 0.6879, 0.7797], ["O", 0.6217, 0.9004, 0.0822], ["O", 0.377, 0.5903, 0.5135], ["Ti", 0.2422, 0.9065, 0.5287], ["O", 0.4727, 0.5842, 0.3048], ["O", 0.8827, 0.8878, 0.0174], ["O", 0.3882, 0.4851, 0.9125], ["O", 0.7191, 0.7592, 0.9155], ["O", 0.1077, 0.8853, 0.2976], ["O", 0.822, 0.4375, 0.4352], ["Ti", 0.2926, 0.8531, 0.2484], ["Ti", 0.6166, 0.2319, 0.3178], ["O", 0.5158, 0.3582, 0.7476], ["O", 0.6046, 0.3965, 0.3145], ["Ti", 0.016, 0.7752, 0.3792], ["O", 0.7608, 0.3131, 0.6523], ["O", 0.1026, 0.1423, 0.6697], ["O", 0.3035, 0.2527, 0.9359], ["O", 0.4061, 0.044, 0.5234], ["Sc", 0.2441, 0.3987, 0.0037], ["Ti", 0.1801, 0.9357, 0.9938], ["O", 0.9895, 0.6115, 0.3653], ["Sc", 0.4737, 0.7296, 0.4156], ["O", 0.1964, 0.2218, 0.365], ["O", 0.2235, 0.3236, 0.5794], ["O", 0.8624, 0.1162, 0.6323], ["O", 0.8925, 0.8314, 0.4578], ["O", 0.4986, 0.8531, 0.8952], ["O", 0.328, 0.902, 0.0936], ["O", 0.2668, 0.4464, 0.3883], ["O", 0.0821, 0.9837, 0.8719], ["O", 0.2955, 0.029, 0.2795], ["Ti", 0.2703, 0.3416, 0.2701], ["Ti", 0.8329, 0.1488, 0.1815], ["Ti", 0.1145, 0.2154, 0.5295], ["Ti", 0.4826, 0.8349, 0.0752], ["O", 0.2537, 0.6983, 0.2181], ["O", 0.857, 0.2881, 0.069], ["Sc", 0.0749, 0.6847, 0.9275], ["Ti", 0.8891, 0.316, 0.9101], ["O", 0.9887, 0.2032, 0.2218], ["Sc", 0.4575, 0.4421, 0.4145], ["O", 0.8947, 0.6161, 0.585], ["Ti", 0.9598, 0.5124, 0.4939], ["O", 0.577, 0.3576, 0.0074], ["O", 0.0435, 0.3495, 0.9651], ["O", 0.7242, 0.2481, 0.8709], ["Sc", 0.0978, 0.0744, 0.2946], ["Ti", 0.8199, 0.6202, 0.899], ["O", 0.7456, 0.9995, 0.8236], ["Ti", 0.3515, 0.1205, 0.3892], ["O", 0.2442, 0.7827, 0.9055], ["O", 0.1782, 0.3018, 0.1432], ["O", 0.5245, 0.1216, 0.9469], ["O", 0.8466, 0.4629, 0.8679], ["O", 0.1062, 0.0154, 0.1118], ["O", 0.7641, 0.082, 0.0388], ["O", 0.0017, 0.334, 0.5168], ["Ti", 0.0154, 0.3287, 0.1243], ["O", 0.3283, 0.4611, 0.154], ["O", 0.3661, 0.1675, 0.7248], ["O", 0.3078, 0.9946, 0.8912], ["Ti", 0.6408, 0.2059, 0.0048], ["Ti", 0.3525, 0.8455, 0.8166], ["Sc", 0.7109, 0.7967, 0.5295], ["O", 0.914, 0.6241, 0.0306], ["O", 0.6504, 0.1985, 0.1674], ["O", 0.6542, 0.669, 0.426], ["Ti", 0.3822, 0.6113, 0.1783], ["O", 0.4672, 0.6756, 0.0575], ["O", 0.9257, 0.179, 0.8321], ["O", 0.1527, 0.6631, 0.7551], ["O", 0.7839, 0.2038, 0.3263], ["Ti", 0.8974, 0.99, 0.5302]]}, "structure_after_r2scan": {"lattice_angstrom": [[11.357, 0.067, -0.044], [0.067, 11.173, 0.144], [-0.044, 0.144, 11.818]], "sites_fractional": [["O", 0.1784, 0.5499, 0.9381], ["O", 0.1925, 0.051, 0.475], ["O", 0.7705, 0.5613, 0.234], ["O", 0.0998, 0.8051, 0.0526], ["Ti", 0.0038, 0.0506, 0.7554], ["O", 0.9315, 0.6897, 0.8121], ["O", 0.6097, 0.1157, 0.6636], ["Ti", 0.3598, 0.3168, 0.6754], ["Ti", 0.5686, 0.0373, 0.5154], ["Ti", 0.7451, 0.9282, 0.9711], ["O", 0.2975, 0.8839, 0.6739], ["Sc", 0.019, 0.7208, 0.654], ["Ti", 0.3846, 0.1351, 0.883], ["O", 0.6389, 0.5682, 0.8562], ["Ti", 0.2858, 0.5943, 0.8173], ["O", 0.9761, 0.108, 0.4475], ["Ti", 0.7448, 0.1399, 0.7456], ["Ti", 0.913, 0.6003, 0.1887], ["Ti", 0.2436, 0.5075, 0.5447], ["Ti", 0.692, 0.5192, 0.3681], ["O", 0.3287, 0.8394, 0.414], ["O", 0.8997, 0.0049, 0.2244], ["O", 0.2957, 0.4792, 0.7036], ["O", 0.6002, 0.4642, 0.5147], ["Ti", 0.9856, 0.8942, 0.1403], ["Ti", 0.6092, 0.329, 0.6032], ["O", 0.5235, 0.0905, 0.3623], ["O", 0.9695, 0.9095, 0.6587], ["O", 0.097, 0.5622, 0.5669], ["O", 0.5559, 0.8695, 0.4996], ["O", 0.1197, 0.7986, 0.5122], ["Sc", 0.8359, 0.2491, 0.4936], ["O", 0.0135, 0.4713, 0.1906], ["O", 0.3994, 0.2787, 0.3154], ["O", 0.6468, 0.2227, 0.4811], ["O", 0.4375, 0.3081, 0.5445], ["Ti", 0.5892, 0.7288, 0.8173], ["Ti", 0.5371, 0.4426, 0.8807], ["O", 0.4562, 0.8133, 0.2419], ["O", 0.9439, 0.7575, 0.2265], ["O", 0.6548, 0.7587, 0.6877], ["O", 0.741, 0.9752, 0.5136], ["O", 0.4196, 0.6885, 0.7789], ["O", 0.6267, 0.8955, 0.0805], ["O", 0.3752, 0.5935, 0.5108], ["Ti", 0.2488, 0.9063, 0.5302], ["O", 0.4767, 0.5846, 0.308], ["O", 0.8862, 0.8808, 0.0221], ["O", 0.3863, 0.4829, 0.9114], ["O", 0.7205, 0.7606, 0.9135], ["O", 0.1094, 0.8889, 0.2941], ["O", 0.8167, 0.4372, 0.4335], ["Ti", 0.2968, 0.8628, 0.2487], ["Ti", 0.6172, 0.225, 0.3159], ["O", 0.5159, 0.3614, 0.7433], ["O", 0.6008, 0.3912, 0.3142], ["Ti", 0.0236, 0.7721, 0.3795], ["O", 0.7577, 0.3101, 0.6497], ["O", 0.1053, 0.1292, 0.6651], ["O", 0.3094, 0.2494, 0.9474], ["O", 0.4039, 0.047, 0.5261], ["Sc", 0.2436, 0.3977, 0.0092], ["Ti", 0.1807, 0.9376, 0.9954], ["O", 0.9887, 0.606, 0.3716], ["Sc", 0.4768, 0.7321, 0.4152], ["O", 0.1852, 0.2294, 0.37], ["O", 0.2197, 0.327, 0.5795], ["O", 0.8638, 0.1112, 0.6335], ["O", 0.8986, 0.8345, 0.4497], ["O", 0.5004, 0.8558, 0.8938], ["O", 0.3277, 0.9097, 0.0941], ["O", 0.2578, 0.4552, 0.3907], ["O", 0.0786, 0.9682, 0.8688], ["O", 0.2893, 0.0396, 0.2783], ["Ti", 0.2589, 0.3499, 0.2744], ["Ti", 0.8292, 0.1482, 0.1823], ["Ti", 0.1119, 0.2147, 0.5301], ["Ti", 0.4836, 0.8374, 0.0756], ["O", 0.2547, 0.704, 0.2253], ["O", 0.8549, 0.2903, 0.0677], ["Sc", 0.0763, 0.6928, 0.9216], ["Ti", 0.8935, 0.3107, 0.9104], ["O", 0.9826, 0.2066, 0.2255], ["Sc", 0.4517, 0.4391, 0.4145], ["O", 0.8798, 0.6292, 0.579], ["Ti", 0.9496, 0.5157, 0.4985], ["O", 0.5784, 0.3576, 0.002], ["O", 0.0483, 0.3424, 0.9703], ["O", 0.7281, 0.2449, 0.8713], ["Sc", 0.0949, 0.0786, 0.2967], ["Ti", 0.8205, 0.6184, 0.8968], ["O", 0.7601, 0.999, 0.8267], ["Ti", 0.348, 0.1233, 0.3919], ["O", 0.2526, 0.7752, 0.9099], ["O", 0.178, 0.2961, 0.1479], ["O", 0.533, 0.1135, 0.9465], ["O", 0.8526, 0.4587, 0.8622], ["O", 0.1036, 0.0203, 0.1051], ["O", 0.7694, 0.0812, 0.0399], ["O", 0.9948, 0.3336, 0.5227], ["Ti", 0.0141, 0.3291, 0.1233], ["O", 0.3213, 0.466, 0.1575], ["O", 0.3626, 0.1702, 0.7334], ["O", 0.3052, 0.996, 0.8918], ["Ti", 0.6458, 0.203, 0.0049], ["Ti", 0.3526, 0.8474, 0.8175], ["Sc", 0.7195, 0.7882, 0.5316], ["O", 0.9106, 0.6221, 0.0279], ["O", 0.6468, 0.1946, 0.1668], ["O", 0.6583, 0.672, 0.4208], ["Ti", 0.3825, 0.6152, 0.1844], ["O", 0.4655, 0.6758, 0.0631], ["O", 0.9342, 0.1809, 0.8243], ["O", 0.1536, 0.6735, 0.7546], ["O", 0.7806, 0.197, 0.3272], ["Ti", 0.9003, 0.987, 0.5304]]}, "run_times": ["r²SCAN and HSE06 on the channel's crystal in our DFT code (8 atoms): 52 s on 16 vCPUs (AMD EPYC).", "melt and quench of the insulator on the channel with PET-MAD, 10 runs (245 atoms): 967 to 2,155 s each on 16 vCPUs (AMD EPYC).", "r²SCAN relaxation of the stack in our DFT code, 10 runs (245 atoms): 308 to 577 s each on 16 vCPUs (AMD EPYC, Intel Xeon).", "melt, quench and vibrations of the glass with PET-MAD, on its energy's gradient, 6 runs (116 atoms): 4,211 to 4,891 s each on 4 vCPUs (AMD EPYC).", "r²SCAN relaxation of the glass in our DFT code, 6 runs (116 atoms): 177 to 601 s each on 16 vCPUs (AMD EPYC, Intel Xeon).", "levels of the glass in our DFT code, once with HSE06 and twice with dielectric-dependent PBE0, 6 runs (116 atoms): 321 to 1,067 s each on 16 vCPUs (AMD EPYC, Intel Xeon)."]}